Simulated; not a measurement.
{"fragment": "SiH2I2", "formula": "SiH2I2", "face": "Mo₅Si₃(110)", "about": "Part of a network of reactions for the thermal atomic layer deposition of Mo5Si3 on itself. The slab was cut from the crystal at rev-vdW-DF2's lattice (a = 9.661, c = 4.905 Å), and is 6.8 Å thick, with its lowest 39% of atoms held and Si outermost. In rev-vdW-DF2 it had the lowest surface energy of 18 endings of 3 low-index faces that aren't polar, each in its smallest cell, at chemical potentials midway between those of the film's equilibria with its two neighbouring solids. In rev-vdW-DF2's tests of this slab with Cl, CO and an adatom, a finer k-mesh than the energies' moved an energy of adsorption by up to 0.01 eV (0.7%), a wider cell (where the site was the same) by 0.010 eV (0.5%), and more held layers by 0.11 eV (5.8%), where the percentages are of those energies' mean size.", "method": "Plane-wave PAW DFT. rev-vdW-DF2 made the structures and vibrations, from starts that learned potentials proposed, and r²SCAN+rVV10, optB88-vdW and RPBE are single points on those structures. optB88-vdW is close kin to rev-vdW-DF2, so their agreement shows little, and RPBE has no dispersion, so it binds large fragments too weakly. A star marks what is adsorbed. Each fragment is alone in its cell on a clean face, where a film that grows is crowded and rough. Energies are electronic, with no zero-point energy unless they say so. The slab is Mo30Si24, with its lowest 21 atoms held, in a cell of 1.01 nm² by 22.5 Å, with a dipole correction. Its k-mesh is 2×2 shifted for structures and 3×3 for energies, which are extrapolated from a Gaussian smearing of 0.2 eV. Each energy had a search for lower electronic states. rev-vdW-DF2's also tested for a magnet, and the other methods have spin only where it found one. Free molecules and solids were relaxed in rev-vdW-DF2 too, in cells and meshes of their own, and each method has one cutoff for them and the slab. Atoms count as bonded within 1.22 times the sum of their covalent radii plus 0.1 Å, and hollows of different stacking aren't told apart. Wavenumbers are with the slab held still, so by the reduced mass the stretch of a bond to one of its atoms is too low, by up to about half where that atom is much the lighter.", "search": "The learned potential PET-MAD relaxed 112 starts, which were made by bringing the free molecule down onto the face, and as that could put its centre on the slab, 48 more that were docked. It then tried 64 changes to the lowest. Another learned potential relaxed 144 more starts. DFT relaxed 3 of the proposed structures.", "known_errors": ["Against 9 binding energies of H, O and small molecules on Ru, Rh and Ir, derived from measurements, the mean absolute error was 0.33 eV (29% of the mean size) in rev-vdW-DF2, 0.49 (43%) in r²SCAN+rVV10, 0.33 (29%) in optB88-vdW and 0.29 (25%) in RPBE. In rev-vdW-DF2, all of them were too strong. RPBE's error is mostly that of NH₃ and two alkanes, which it binds too weakly or not at all. In rev-vdW-DF2, 7 differences between them of over 0.2 eV (0.61 on average) were 25% off, and 100% had the right sign. So rev-vdW-DF2 missed our pass mark (0.2 eV and 25%, with differences under 50% off and 85% right in sign). Trends between faces are barely tested. No measured case had a halogen, a precursor or a large ligand, or was on Mo or a compound.", "A random 75 early fragments were searched again, about three times as hard and from another seed. In rev-vdW-DF2 that found a state over 0.1 eV lower (3% of a mean formation energy) in 6 of them, by at most 0.8 eV. The larger ones among them had had about 50 to 65 starts on PET-MAD, where later ones have 112."], "first_starts_that_became_something_else_on_PET-MAD": {"SiHI2* + H*": 34, "SiHI* + H* + I*": 1}, "adsorption_energy_eV": {"reaction": "SiH2I2(g) → SiH2I2*", "rev-vdW-DF2": -2.07, "r²SCAN+rVV10": -2.1, "optB88-vdW": -1.99, "RPBE": -0.53, "range": "1.57 eV, 94% of their mean size (0.11 eV without RPBE)", "signs": "agree"}, "formation_energy_eV": {"reaction": "2 HI(g) + SiH4(g) → SiH2I2* + 2 H2(g)", "rev-vdW-DF2": -3.4, "r²SCAN+rVV10": -3.51, "optB88-vdW": -3.35, "RPBE": -1.75, "range": "1.76 eV, 59% of their mean size (0.16 eV without RPBE)", "signs": "agree"}, "desorption": {"about": "Whole, by detailed balance with an ideal gas, assuming that every collision sticks with no barrier, on 15 sites a nm². It may react sooner. The adsorbate's atoms vibrate harmonically on a rigid slab, with imaginary modes and those under 50 cm⁻¹ raised to that, which understates the entropy of what is loosely bound.", "°C": [200, 300, 400], "rev-vdW-DF2_zero_point_change_on_adsorbing_eV": -0.01, "free_energy_of_adsorption_at_10_Pa_eV": {"rev-vdW-DF2": [-0.7, -0.43, -0.16], "r²SCAN+rVV10": [-0.74, -0.46, -0.19], "optB88-vdW": [-0.62, -0.35, -0.08], "RPBE": [0.84, 1.11, 1.38]}, "log10_rate_constant_per_s": {"rev-vdW-DF2": [-3.8, -0.1, 2.4], "r²SCAN+rVV10": [-4.2, -0.4, 2.2], "optB88-vdW": [-2.9, 0.6, 3.0], "RPBE": [12.6, 13.4, 14.0], "range": [16.8, 13.8, 11.8], "range_without_RPBE": [1.3, 1.0, 0.8]}}, "in_rev-vdW-DF2": {"bonded": "I to 2 Mo (×2); Si to 1 Si", "bonds_to_the_slab_Å": {"I1–Mo(s)": [2.83, 2.83], "Si2–Si(s)": [2.42], "I5–Mo(s)": [2.83, 2.83]}, "own_bonds_Å": {"I1–Si2": 2.76, "Si2–H3": 1.5, "Si2–H4": 1.5, "Si2–I5": 2.76}, "bader_charge_e": -0.45, "bader_charges_e": {"I1": -0.34, "Si2": 1.5, "H3": -0.64, "H4": -0.64, "I5": -0.34}, "work_function_eV": {"clean": 4.92, "with_it": 4.36}, "d_band_centre_of_the_bonded_atoms_when_clean_eV": -0.32, "largest_move_of_a_slab_atom_Å": 0.15, "wavenumbers_cm-1": "59 79 80 101 115 117 118 193 227 356 691 696 801 2066 2110", "structure_Å": "I1 0.00 0.00 1.54; Si2 -2.03 1.88 1.62; H3 -1.18 2.79 2.46; H4 -2.88 0.96 2.45; I5 -4.05 3.76 1.54; Mo(s) 0.73 1.17 -0.94; Mo(s) -1.11 -0.81 -0.94; Si(s) -2.02 1.88 -0.81; Mo(s) -2.93 4.57 -0.94; Mo(s) -4.77 2.59 -0.94"}, "doubts": ["Some of these results are doubtful; see the notes after them."], "notes_on_the_results": {"doubts": ["In DFT 2 of its 3 starts didn't stay whole, and the lowest of those became SiH2I* + I*, so this minimum may be a high and short-lived one, whose energy is no guide to how strongly the face binds it."]}, "run_times": ["a search for a fragment's poses with the learned potential PET-MAD (59 atoms): 610 s on 16 vCPUs (AMD EPYC).", "relaxations with a learned potential, and not DFT (59 atoms): 23 s on one shared H100.", "rev-vdW-DF2 relaxation of a slab, 4 runs (54 to 59 atoms): 20 to 163 s each on 16 vCPUs (AMD EPYC, Intel Xeon).", "rev-vdW-DF2 single point on a slab, with a search for lower electronic states, 3 runs (54 to 59 atoms): 14 to 260 s each on 16 vCPUs (AMD EPYC, Intel Xeon).", "r²SCAN+rVV10 single point on a slab, with a search for lower electronic states, 2 runs (54 to 59 atoms): 105 to 234 s each on 16 vCPUs (Intel Xeon).", "optB88-vdW single point on a slab, with a search for lower electronic states, 2 runs (54 to 59 atoms): 19 to 30 s each on 16 vCPUs (AMD EPYC).", "RPBE single point on a slab, with a search for lower electronic states, 2 runs (54 to 59 atoms): 16 to 23 s each on 16 vCPUs (AMD EPYC).", "rev-vdW-DF2 force constants of an adsorbate by finite differences in the DFT code (59 atoms): 244 s on 16 vCPUs (AMD EPYC)."]}